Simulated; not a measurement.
{"formula": "BaCePt2As2", "space_group": "P-3m1", "property": "band gap", "method": {"name": "HSE06, without phonons or spin–orbit coupling", "program": "dft", "known_error": "In our tests HSE06 closed several narrow gaps, of up to 0.3 eV, and an optical one of 0.75 eV. A zero can also be false where the real crystal has a lower symmetry."}, "notes": ["The run keeps the crystal's symmetry, so it could miss a gap that needs orbitals or charges to order.", "The remaining notes are on the crystal's structure and ground state.", "r²SCAN leaves the 4f electron of trivalent Ce at the Fermi level, which can make an insulator a metal. A partly filled 4f shell has several states in r²SCAN, and a calculation can end in one that is up to 0.1 eV per atom above the lowest.", "r²SCAN can give a metal moments that are too large, or that the real one lacks, and can choose the wrong order."], "caution": "The crystal's structure or ground state is in some doubt; see the notes after the results.", "values": {"band_gap_eV": 0.0, "sizes_of_the_largest_moments_within_atomic_spheres_μB": {"Ce": 0.99}}, "structure": {"cell": {"a": 4.344, "c": 8.759}, "sites": [["Ba", "1a", 0, 0, 0], ["Ce", "1b", 0, 0, 0.5], ["Pt", "2d", "1/3", "2/3", 0.2829], ["As", "2d", "1/3", "2/3", 0.7341]], "relaxed_in": "r²SCAN", "starting_structure": "a calculated one from the Alexandria database"}, "ground_state": {"method": "r²SCAN", "program": "dft", "energy_above_hull_meV_per_atom": 0, "band_gap_eV": 0.0, "band_gap_with_spin_orbit_eV": 0.0, "magnetic_order": "ferromagnetic", "kind_of_order_is_decided_in_this_method": false}, "notes_on_the_results": {"notes": ["Neither spin has a gap at the Fermi level in HSE06.", "The remaining notes are on the crystal's structure and ground state.", "The magnetic order is undecided, since the lowest states are too close to rank with confidence."]}, "run_times": {"this_property": ["HSE06 single point with band energies, 2 runs (6 atoms, 108 k-points, bands at 7 k-points, spin-polarised): 2.4 to 5.0 min each on 16 vCPUs (Intel Xeon).", "PBEsol+U single point, 3 runs (6 atoms, 36 k-points, spin-polarised): 7 to 27 s each on 4 vCPUs (Intel Xeon), summing to 47 s.", "PBEsol+U search for the lowest filling of the orbitals (6 atoms, 36 k-points, spin-polarised, light settings): 10 s on 4 vCPUs (Intel Xeon).", "Together these used 2.0 vCPU-hours."]}}